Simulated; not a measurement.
{"formula": "TiFeCoGe", "space_group": "F-43m", "property": "relaxed structure and formation energy", "method": {"name": "r²SCAN", "program": "dft", "known_error": "On magnetic metals in our tests, it missed measured formation enthalpies by 0.08 eV per atom and volumes by 2% on average. Its competing phases and elements may have used any of our builds. Put on one zero, their energies agreed within 0.13 meV per atom in nine of ten, but about one magnetic run in fifty ended in another state."}, "notes": ["A learned potential took the relaxation's first steps, and DFT finished it. No distortion of lower symmetry was looked for, except any that an order of spins or orbitals brings, so the crystal may be unstable against one.", "The hull is built from a list of measured and predicted phases of these elements, in the same method. Most of those were relaxed by a learned potential and then loosely by DFT, which in a few left the potential's cell as it was.", "In our tests the cohesive energies of 22 transition metals missed by 0.4 eV per atom on average, and a compound carries its elements' errors in proportion.", "The states at the Fermi level are averaged over about 0.1 eV.", "Our list of phases has no other structure of this formula, so none was compared.", "The relaxed crystal is itself among the listed phases, one from the Materials Project.", "r²SCAN puts the magnetic metals Cr, Fe and Co too low in energy beside many of their compounds, so one that has been made can seem unstable, most of all where that element is among its competing phases. In our tests, the formation energies of CoSb, Co₂P, Zr₂Co, HfCo₂, FeGe, FeSi and Cr₃Si lay about 0.1 to 0.2 eV per atom above measured ones, but those of Pt's alloys with Cr or Fe (CrPt₃, FePt, FePt₃ and Fe₃Pt) lay about as far below.", "r²SCAN can give a metal moments that are too large, or that the real one lacks, and can choose the wrong order."], "caution": "Some of these results are doubtful; see the notes after them.", "structure": {"cell": {"a": 5.806}, "sites": [["Ti", "4a", 0, 0, 0], ["Fe", "4c", 0.25, 0.25, 0.25], ["Co", "4d", 0.75, 0.75, 0.75], ["Ge", "4b", 0.5, 0.5, 0.5]], "relaxed_in": "r²SCAN", "before_relaxation": {"source": "a calculated one from the Materials Project", "space_group": "F-43m", "cell": {"a": 5.815}, "sites": [["Ti", "4a", 0, 0, 0], ["Fe", "4c", 0.25, 0.25, 0.25], ["Co", "4d", 0.75, 0.75, 0.75], ["Ge", "4b", 0.5, 0.5, 0.5]]}}, "values": {"formation_energy_eV_per_atom": -0.379, "energy_above_hull_meV_per_atom": 82, "cohesive_energy_eV_per_atom": 4.87, "band_gap_eV": 0.0, "states_at_fermi_level_per_eV_per_atom": 0.27, "unenhanced_sommerfeld_coefficient_mJ_per_K2_per_mol_of_atoms": 0.64, "density_g_per_cm3": 7.98, "volume_Å3_per_atom": 12.23, "magnetic_order": "antiferromagnetic", "kind_of_order_is_decided_in_this_method": true, "net_moment_μB_per_formula_unit": 0.0, "dimensions_of_bonding": 3, "is_polar": false, "nearest_neighbours_Å": {"Fe–Ge": 2.51, "Ti–Co": 2.51, "Ti–Fe": 2.51}, "neighbours": {"Ti": "4 Fe at 2.51 Å, 4 Co at 2.51 Å and 6 Ge at 2.90 Å", "Fe": "4 Ge at 2.51 Å, 4 Ti at 2.51 Å and 6 Co at 2.90 Å", "Co": "4 Ti at 2.51 Å, 4 Ge at 2.51 Å and 6 Fe at 2.90 Å", "Ge": "4 Fe at 2.51 Å, 4 Co at 2.51 Å and 6 Ti at 2.90 Å"}, "lowest_mixture_of_other_formulas": [{"formula": "TiCoGe", "space_group": "P-62m", "share_of_atoms": 0.375, "formation_energy_eV_per_atom": -0.572, "structure_is_from": "the Materials Project"}, {"formula": "TiFeGe", "space_group": "Pnma", "share_of_atoms": 0.375, "formation_energy_eV_per_atom": -0.513, "structure_is_from": "our own calculations"}, {"formula": "FeCo", "space_group": "Pm-3m", "share_of_atoms": 0.25, "formation_energy_eV_per_atom": -0.219, "structure_is_from": "the Materials Project"}], "energy_above_that_mixture_meV_per_atom": 82}, "notes_on_the_results": {"notes": ["The formation energy is relative to ω-Ti (lower in r²SCAN than its usual form), ferromagnetic bcc Fe, ferromagnetic fcc Co (lower in r²SCAN than its usual form) and diamond Ge.", "In its magnetic order, a distortion strains the crystal by up to 2.8%, which is averaged out in the structure that is given.", "Its electrons could fill whole bands, but these overlap the next by at least 1.48 eV."]}, "run_times": {"relaxation_and_ground_state": ["The learned potential PET-OMat, first guess at the structure, which DFT may not use (4 atoms): 7 s on 4 vCPUs (AMD EPYC).", "r²SCAN single point, 2 runs (4 atoms, spin-polarised): 7 s (6×6×6 k-mesh) and 10 s (8×8×8 k-mesh, light settings) on 4 vCPUs (AMD EPYC).", "r²SCAN relaxation (4 atoms, 9×9×9 k-mesh, spin-polarised, 4 steps): 9 s on 4 vCPUs (Intel Xeon Platinum 8488C).", "r²SCAN relaxation (4 atoms, 16×16×16 k-mesh, spin-polarised, 5 steps): 9 s on 16 vCPUs (AMD EPYC).", "r²SCAN single point, 19 runs: from 5 s (4 atoms, 9×9×9 k-mesh, light settings) to 56 s (8 atoms, 864 k-points, spin-polarised) on 4 vCPUs (AMD EPYC), summing to 7.2 min.", "r²SCAN relaxation, 6 runs (spin-polarised): from 11 s (4 atoms, 16×16×16 k-mesh, 4 steps) to 18 s (8 atoms, 360 k-points, 5 steps) on 16 vCPUs (AMD EPYC), summing to 82 s.", "r²SCAN relaxation, 2 runs (4 atoms, 9×9×9 k-mesh, spin-polarised): 13 s (5 steps) and 14 s (7 steps) on 4 vCPUs (AMD EPYC).", "r²SCAN single point with band energies (8 atoms, 864 k-points, bands at 207 k-points, spin-polarised): 28 s on 16 vCPUs (AMD EPYC).", "Together these used 65 vCPU-minutes."]}}